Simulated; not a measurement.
{"formula": "CrNb4S8", "space_group": "P6_3/mmc", "property": "magnetic ground state among collinear orders", "method": {"name": "r²SCAN", "program": "dft", "known_error": "On metals of V to Ni other than oxides and halides in our tests, it told rightly whether a magnet has a net moment or is an antiferromagnet in 82 of 96, made strong magnets' net moments 14% too large on average, and gave moments to 13 of 22 that have no magnetic order. Its competing phases and elements may have used one too. Put on one zero, their energies agreed within 0.13 meV per atom in nine of ten, but about one magnetic run in fifty ended in another state."}, "notes": ["The moments are spins alone, and a site's is that within a sphere whose radius is about 0.4 of its atom's shortest bond.", "A label such as Nb1 counts that element's sites, in the structure's order.", "Without a U, r²SCAN can turn an insulating sulfide or selenide with moments into a metal, as r²SCAN did GaV₄S₈ in our tests, though most such metals had no gap in HSE06 either.", "r²SCAN can give a metal moments that are too large, or that the real one lacks, and can choose the wrong order."], "caution": "Some of these results are doubtful; see the notes after them.", "values": {"magnetic_order": "antiferromagnetic", "kind_of_order_is_decided_in_this_method": true, "net_moment_μB_per_formula_unit": 0.0, "site_moments_μB": {"Cr": [2.69, -2.69], "Nb1": [0.12, -0.12]}, "list_of_orders": [{"order": "the ground state's order (spins opposed in none of the Cr–Cr pairs at 6.05 Å and 2/3 at 6.68 Å)", "energy_meV_per_magnetic_atom": -9.2}, {"order": "parallel spins", "energy_meV_per_magnetic_atom": 0}, {"order": "spins opposed in half of the Cr–Cr pairs at 6.05 Å and 2/3 at 6.68 Å", "energy_meV_per_magnetic_atom": 30}, {"order": "spins opposed in half of the Cr–Cr pairs at 6.05 Å and none at 6.68 Å", "energy_meV_per_magnetic_atom": 39}, {"order": "spins opposed in all of the Cr–Cr pairs at 6.05 Å and 2/3 at 6.68 Å", "energy_meV_per_magnetic_atom": 75}]}, "structure": {"cell": {"a": 6.682, "c": 12.106}, "sites": [["Cr", "2a", 0, 0, 0], ["Nb", "2b", 0, 0, 0.25], ["Nb", "6h", 0.4937, 0.9874, 0.25], ["S", "4f", "1/3", "2/3", 0.1185], ["S", "12k", 0.1661, 0.3322, 0.6212]], "relaxed_in": "r²SCAN", "starting_structure": "a calculated one from the Materials Project"}, "measured": ["The measured magnetic order is antiferromagnetic, at 4.2 K (quoted by Guo et al., arXiv:2207.07592, 2022).", "A real order can be non-collinear, or repeat over a longer distance than any of the few arrangements that are calculated."], "ground_state": {"method": "r²SCAN", "program": "dft", "energy_above_hull_meV_per_atom": 0}, "notes_on_the_results": {"notes": ["By their coarse meshes of k-points, the list's energies can be several meV off.", "Spins are parallel out to 6.05 Å, and opposed in 2/3 of the Cr–Cr pairs at 6.68 Å and in 2/3 at 9.02 Å. The spins form alternating (100) layers, 5.8 Å apart. With its spins parallel, the net moment is 2.45 μB per formula unit, which counts the spin outside the spheres too.", "This is the lowest state found from nine collinear starts. The list's distances and energies, per Cr, are from rougher runs with fewer k-points, on the structure relaxed from parallel spins. With the two compared states relaxed and with the full k-points, this state lies 10.7 meV per Cr below parallel spins. The list leaves out further states, from +82 up."]}}